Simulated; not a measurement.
{"formula": "RhSbO4", "space_group": "Pnc2", "property": "refractive index and optical absorption", "method": {"name": "r²SCAN by independent particles, moved to HSE06's gap, without excitons, local fields, phonons or spin–orbit coupling", "program": "dft", "known_error": "In our tests on 54 crystals with direct gaps over 1.2 eV, it missed the refractive index measured below the gap by 3% on average, while Abbe numbers were about a quarter too high, and absorption near the edge was often only half the measured."}, "notes": ["If p, d or f levels of Sb form a band edge, spin–orbit coupling mixes them, which can brighten a weak or forbidden transition, though not one that parity forbids, and can shrink the spread between polarisations.", "The onsets share the error of HSE06's gap. In our tests on 13 compounds of Ru, Rh or Os without moments, to which it gave under 2.3 eV, HSE06's gap was always wider than the measured one, by 0.35 eV on average."], "caution": "The crystal's structure or ground state is in some doubt; see the notes after the results.", "structure": {"cell": {"a": 5.131, "b": 4.571, "c": 5.627}, "sites": [["Rh", "2a", 0, 0, 0], ["Sb", "2b", 0.5, 0, 0.3068], ["O", "4c", 0.1824, 0.2358, 0.2519], ["O", "4c", 0.3333, 0.7335, 0.5382]], "relaxed_in": "r²SCAN", "starting_structure": "a calculated one from the Alexandria database"}, "values": {"refractive_index_at_long_wavelengths": 2.43, "electronic_permittivity": 5.9, "refractive_index_at_589_nm": 2.6, "refractive_index_at_589_nm_by_polarisation": {"along a": 2.69, "along b": 2.51, "along c": 2.59}, "birefringence_at_long_wavelengths": 0.134, "birefringence_at_589_nm": 0.181, "abbe_number": null, "onset_of_direct_absorption_at_1_per_μm_eV": 2.65, "onset_above_band_gap_eV": 0.2, "onset_of_direct_absorption_at_10_per_μm_eV": 3.02, "direct_absorption_at_589_nm_per_μm": 0, "efficiency_of_an_ideal_solar_cell_0.5_μm_thick_by_direct_absorption_percent": 9.0}, "ground_state": {"method": "r²SCAN", "program": "dft", "energy_above_hull_meV_per_atom": 20, "magnetic_order": "none"}, "notes_on_the_results": {"notes": ["Every transition is moved up by 1.24 eV, which makes the least direct gap 2.48 eV, as in HSE06. The band gap in HSE06 is 2.45 eV, and without phonons nothing is absorbed between the two.", "The transition across r²SCAN's least direct gap, at Γ, is forbidden or nearly so: its Kane energy 2|p|²/m is under 0.01 eV. The first transition at that point whose mean Kane energy is 1 eV or more lies 2.36 eV higher.", "Some polarisation reaches 1 per μm at 2.63 eV, and at 2.74 eV all of them do, a spread of 0.11 eV. By axis, it is first reached at 2.63 eV along a, 2.69 eV along b and 2.74 eV along c.", "Up to 9 eV, the mean ε₂, smoothed by 0.1 eV, has peaks of 5.3 at 4.1 eV and 7.7 at 6.9 eV.", "The mean index rises by 0.2054 from 656 to 486 nm, for an Abbe number of 7.8, which doesn't count, since the crystal absorbs at or near those wavelengths.", "Sunlight (AM1.5G) offers 6.8 mA/cm² above the band gap of 2.45 eV, of which a film 500 nm thick on a mirror, with no reflection at its front, absorbs 4.6. With only the radiative loss of a perfect absorber with that gap, a film's efficiency would be 9.0%.", "The remaining notes are on the crystal's structure and ground state.", "The crystal lies 20 meV per atom above another structure of this formula, one from the Materials Project in space group I4_1md.", "In our tests on compounds of Rh, Ir, Pd, Pt or Au with oxygen or a halogen, so narrow a gap in r²SCAN was typically 45 to 65% narrower than HSE06's, which may itself be too wide."]}, "run_times": {"this_property": ["HSE06 single point with band energies (12 atoms, 108 k-points, bands at 6 k-points): 28 s on 16 vCPUs (AMD EPYC).", "r²SCAN single point with independent-particle optics (12 atoms, 120 k-points, 60-point k-mesh for the optics, 98 bands, k·p interpolation between the k-points): 37 s on 4 vCPUs (AMD EPYC).", "r²SCAN single point with independent-particle optics (12 atoms, 120 k-points, 1 k-point for the optics, 26 empty bands): 18 s on 4 vCPUs (AMD EPYC).", "Together these used 11 vCPU-minutes."]}}